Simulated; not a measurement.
{"formula": "WMo2Se6", "space_group": "P3m1", "property": "infrared spectrum", "method": {"name": "r²SCAN+rVV10, from the harmonic vibrations at Γ and the Born charges, with the response to a field in r²SCAN", "program": "dft", "known_error": "In our tests of r²SCAN on 200 measured infrared and Raman lines of 41 crystals, half of the frequencies were within 1.6% and nine in ten within 7%, soft ones worst, but no intensity was compared with a measurement."}, "notes": ["By symmetry, the optical modes are 8A1 + 8E, seen in both Raman and infrared spectra.", "Only a few kinds of bond are examined in naming a mode's motion, so it may also stretch others.", "The lines are at their harmonic, transverse frequencies. Stability away from Γ wasn't calculated. Intensities are areas, averaged over directions and for a mole of the formula as it's written. A relative one has the largest as 100. Brackets give the direction of the field that is absorbed. Only the main shares of the kinetic energy are given.", "The values leave out spin–orbit coupling."], "caution": "Some of these results are doubtful; see the notes after them.", "values": {"infrared_active_lines": 16, "strongest_line_cm-1": 287, "its_intensity_km_per_mol": 117, "total_intensity_km_per_mol": 212, "highest_polar_longitudinal_frequency_cm-1": 355, "lines": [{"frequency_cm-1": 4, "symmetry": "E (⊥ c)", "relative_intensity": 0, "raman_active": true, "kinetic_energy": "Se 55%, W 25%, Mo 20%"}, {"frequency_cm-1": 21, "symmetry": "E (⊥ c)", "relative_intensity": 0, "raman_active": true, "kinetic_energy": "Se 60%, Mo 33%"}, {"frequency_cm-1": 31, "symmetry": "A1 (∥ c)", "relative_intensity": 0, "raman_active": true, "kinetic_energy": "Se 53%, W 30%, Mo 17%"}, {"frequency_cm-1": 37, "symmetry": "A1 (∥ c)", "relative_intensity": 0, "raman_active": true, "kinetic_energy": "Se 61%, Mo 36%"}, {"frequency_cm-1": 168, "symmetry": "E (⊥ c)", "relative_intensity": 0, "raman_active": true, "kinetic_energy": "Se 100%"}, {"frequency_cm-1": 169, "symmetry": "E (⊥ c)", "relative_intensity": 0, "raman_active": true, "kinetic_energy": "Se 100%"}, {"frequency_cm-1": 175, "symmetry": "E (⊥ c)", "relative_intensity": 0, "raman_active": true, "kinetic_energy": "Se 100%", "motion": "stretches W–Se"}, {"frequency_cm-1": 244, "symmetry": "A1 (∥ c)", "relative_intensity": 0, "raman_active": true, "kinetic_energy": "Se 100%", "motion": "stretches Mo–Se"}, {"frequency_cm-1": 246, "symmetry": "A1 (∥ c)", "relative_intensity": 0, "raman_active": true, "kinetic_energy": "Se 100%", "motion": "stretches Mo–Se"}, {"frequency_cm-1": 248, "symmetry": "E (⊥ c)", "relative_intensity": 22, "raman_active": true, "kinetic_energy": "Se 54%, W 46%", "motion": "stretches W–Se"}, {"frequency_cm-1": 253, "symmetry": "A1 (∥ c)", "relative_intensity": 0, "raman_active": true, "kinetic_energy": "Se 100%", "motion": "stretches W–Se"}, {"frequency_cm-1": 287, "symmetry": "E (⊥ c)", "relative_intensity": 46, "raman_active": true, "kinetic_energy": "Mo 62%, Se 38%", "motion": "stretches Mo–Se"}, {"frequency_cm-1": 287, "symmetry": "E (⊥ c)", "relative_intensity": 100, "raman_active": true, "kinetic_energy": "Mo 62%, Se 38%", "motion": "stretches Mo–Se"}, {"frequency_cm-1": 309, "symmetry": "A1 (∥ c)", "relative_intensity": 3, "raman_active": true, "kinetic_energy": "Se 54%, W 46%", "motion": "stretches W–Se"}, {"frequency_cm-1": 354, "symmetry": "A1 (∥ c)", "relative_intensity": 11, "raman_active": true, "kinetic_energy": "Mo 62%, Se 38%", "motion": "stretches Mo–Se"}, {"frequency_cm-1": 355, "symmetry": "A1 (∥ c)", "relative_intensity": 0, "raman_active": true, "kinetic_energy": "Mo 62%, Se 38%", "motion": "stretches Mo–Se"}]}, "structure": {"cell": {"a": 3.303, "c": 20.275}, "sites": [["W", "1a", 0, 0, 0], ["Mo", "1a", 0, 0, 0.3535], ["Mo", "1b", "1/3", "2/3", 0.6765], ["Se", "1a", 0, 0, 0.5947], ["Se", "1a", 0, 0, 0.7583], ["Se", "1b", "1/3", "2/3", 0.0821], ["Se", "1b", "1/3", "2/3", 0.2718], ["Se", "1b", "1/3", "2/3", 0.4353], ["Se", "1b", "1/3", "2/3", 0.9179]], "relaxed_in": "r²SCAN+rVV10", "starting_structure": "a calculated one from the Alexandria database"}, "ground_state": {"method": "r²SCAN+rVV10", "program": "dft", "energy_above_hull_meV_per_atom": 9, "magnetic_order": "none"}, "notes_on_the_results": {"notes": ["The Born charges, as means over directions and each element's atoms, are −0.88 for W, −1.28 for Mo and 0.57 for Se. A line's dipole needn't follow from the mean Born charges, since their principal values run from −1.06 to −0.51 for W, from −1.62 to −0.60 for Mo and from 0.24 to 0.81 for Se.", "The lowest vibration at Γ, at 4 cm⁻¹, is too near zero to tell whether the crystal would distort.", "In this method a strain lowers the structure's energy, so it is mechanically unstable, and these values are for it undistorted.", "The remaining notes are on the crystal's structure and ground state.", "At its size, the gap in r²SCAN+rVV10 is typically 20 to 40% too narrow, by our tests, and can be under half the real one."]}, "run_times": {"this_property": ["r²SCAN+rVV10 finite-difference Γ-point phonons with their ground state (9 atoms, 144 k-points): 89 s on 16 vCPUs (AMD EPYC).", "r²SCAN DFPT permittivity and Born charges with their ground state (9 atoms, 144 k-points, further k-points of its own for the field's response): 29 s on 16 vCPUs (AMD EPYC).", "Together these used 31 vCPU-minutes."]}}